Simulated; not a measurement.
{"formula": "InGaP2", "space_group": "R3m", "property": "point defect", "of": {"defect": "Ga vacancy"}, "method": {"name": "HSE06 supercell at one k-point, with the atoms held where r²SCAN left them after a search in PBEsol, and corrected for its size", "program": "VASP 6.6.1, with our DFT code for the band gap and the permittivities, and pydefect 0.10.1 for the correction", "known_error": "This sort of defect wasn't checked systematically, but donors' levels deeper than 0.1 eV were 0.3 eV from measured ones on average, and anion vacancies' 0.5 eV."}, "notes": ["Charges from +1 to −3 were calculated, in a supercell of 48 atoms whose images lie 10.6 Å apart. There, at one mean-value k-point, away from Γ, VASP relaxed 19 defect structures with PBEsol, and then, with r²SCAN, the best at each charge that the defect held. A relaxation stops, often at its first step in the second functional, once it is predicted to gain under 4 meV more in the first or 8 meV in the second, and that gain is counted. One that runs out of steps may have up to 50 meV left. The size correction (after Kumagai and Oba) uses a static permittivity of 12.2 to 12.4 by axis.", "At a charge of −1 or above, the vacancy's holes can bond the anions around it in many ways. So further starting structures brought those anions together, or moved one towards the empty site. The most promising new structures, if any, were also relaxed in r²SCAN, and count where it finds them clearly lower. A still lower one isn't ruled out."], "caution": "Some of these results are doubtful; see the notes after them.", "values": {"host_band_gap_eV": 1.49, "stable_charges": null, "transition_levels": [{"charges": "+1/0", "above_valence_band_eV": 0.89, "below_conduction_band_eV": 0.6}, {"charges": "0/-3", "above_valence_band_eV": null, "below_conduction_band_eV": null}]}, "structure": {"cell": {"a": 4.014, "c": 19.761}, "sites": [["In", "3a", 0, 0, 0], ["Ga", "3a", 0, 0, 0.4997], ["P", "3a", 0, 0, 0.1293], ["P", "3a", 0, 0, 0.6187]], "relaxed_in": "r²SCAN", "starting_structure": "a calculated one from the Materials Project"}, "ground_state": {"method": "r²SCAN", "program": "our DFT code", "energy_above_hull_meV_per_atom": 42, "magnetic_order": "none"}, "notes_on_the_results": {"notes": ["VASP then ran HSE06 on five of the defect's structures and on the perfect cell, with the atoms held. Those are the states that were stable in r²SCAN or might become so, and the hybrid hasn't tested any other charge. The valence-band top is the perfect cell's highest level, moved by r²SCAN's step from its k-point to the true top, and the gap of 1.5 eV is HSE06's by our DFT code.", "The study in r²SCAN has these doubts. The closed shell at a charge of −1 came out unstable beside a stable open one, from whose structure it wasn't started. So a lower form or spin of it may have been missed, and its energy and levels aren't settled. That charge may be the lowest in mid-gap, so the energy there isn't settled. With the Fermi level at the valence-band top, In on Ga's site and a distant vacancy of In together cost 0.7 eV less, so there this vacancy may turn into such a pair. The hybrid ran only on its structures, so a level beside a charge of −1 isn't settled here either.", "As the Fermi level rises through the gap, the defect's charge seems to go from +1 to 0, then −3. (+1/0) lies 0.89 eV above the valence-band top and 0.60 eV below the conduction-band bottom. (0/−3) isn't settled, and came out 1.00 eV above the valence-band top and 0.49 eV below the conduction-band bottom. It takes more than one electron at once (negative U), and there the charge −1 lies 0.20 eV higher and −2 lies 0.03 eV higher.", "Counting from the valence-band top, the study from r²SCAN's energies, in the same gap, has (+1/0) at 0.81 eV; (0/−3) at 0.95 eV. Not all of that study's levels are settled.", "At a charge of −3, its 4 nearest P (at first 2.35 to 2.43 Å away) move by up to 0.3 Å inwards. At a charge of 0, with one unpaired electron and 51% of the atoms' spin on two In, one P atom nearby moves 2.3 Å, into the empty site, and then has 3 P at 2.30 to 2.34 Å. At a charge of +1, one P atom nearby moves 2.3 Å, into the empty site, and then has 3 P at 2.30 to 2.33 Å.", "No charge more positive than +1 was calculated, though one was stable low in the gap for most such vacancies that we took further, so a level may be missing. At a charge of 0 and +1 it has in effect become P on Ga's site beside a vacancy of P. No barrier to that change was calculated, so a plain vacancy may persist, with other levels. Only the nearest neighbours are listed, so longer bonds may be left out.", "The remaining notes are on the crystal's structure and ground state.", "Another structure of this formula, one from Alexandria in space group I-42d, lies 30 meV per atom below the crystal.", "At its size, the gap in r²SCAN is typically 20 to 40% too narrow, by our tests, and can be under half the real one."]}, "run_times": {"this_property": ["Our DFT code, r²SCAN single point (4 atoms, 108 k-points): 6 s on 4 vCPUs (AMD EPYC).", "Our DFT code, HSE06 single point with band energies (4 atoms, 196 k-points, bands at 1 k-point): 26 s on 16 vCPUs (AMD EPYC).", "Our DFT code, r²SCAN single point with band energies (4 atoms, 196 k-points, bands at 4 k-points): 5 s on 4 vCPUs (AMD EPYC).", "Our DFT code, r²SCAN DFPT Γ-point phonons, permittivity and Born charges with their ground state (4 atoms, 256 k-points, 864-point k-mesh for the density and further k-points of its own for the field's response): 25 s on 16 vCPUs (AMD EPYC).", "pydefect, finite-size charge corrections, 26 runs: 2 to 4 s each on 4 vCPUs, summing to 72 s.", "Its runs, timed or not, include those on the perfect crystal, and the semilocal search for the defect's structures."]}}